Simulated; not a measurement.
{"formula": "Fe3Sn", "space_group": "P6_3/mmc", "property": "core-level shift in X-ray photoemission", "of": {"line": "Fe 2p", "reference": "LaFePO, in space group 129"}, "method": {"name": "r²SCAN without spin–orbit coupling, with a core electron lifted to the Fermi level on one atom in a supercell of 48 atoms, and the valence electrons relaxed (ΔSCF). Our own script subtracts the reference crystal's result", "program": "VASP 6.6.1", "known_error": "Our only tests on magnets were ten lines of Fe, Co, Ni, NiO, Co₃Sn₂S₂, CuBi₂O₄ and VN (to which r²SCAN gives moments), of which divalent Cu's lay 1.5 eV below the measured one, and the others from 0.7 below to 0.4 above, while in ionic oxides without moments most lines were about 1 eV too high."}, "notes": ["A positive shift is a higher binding energy than the reference's. The initial-state part is from the level's depth in the ground state, and the screening part is positive where the hole is screened less well than in the reference. Satellites, vibrations and surfaces are left out.", "The level's depth is from the crystal's own cell, and the screening part from two runs of the supercell with the same settings, with the hole and without. There the hole's atom is a species of its own, and the others may have softer PAW files.", "The reference was calculated at its structure as relaxed in r²SCAN.", "The remaining notes are on the crystal's structure and ground state.", "r²SCAN puts the magnetic metals Cr, Fe and Co too low in energy beside many of their compounds, so one that has been made can seem unstable, most of all where that element is among its competing phases. r²SCAN puts grey tin, the reference for Sn, about 0.1 eV per atom too far below white tin, the metal (against the real difference in Mehl et al., arXiv:2010.07168). So a metal's formation energy can be about 0.1 eV too high for each Sn atom, as our fit to measured intermetallics also finds, with a wide scatter. That changes its energy above the hull only where elemental Sn is a competing phase.", "r²SCAN can give a metal moments that are too large, or that the real one lacks, and can choose the wrong order."], "caution": "Some of these results are doubtful; see the notes after them.", "values": {"binding_energy_from_the_fermi_level_eV": 707.24, "binding_energy_shift_eV": 0.44, "initial_state_part_eV": 0.29, "screening_part_eV": 0.15, "counted_from": "the Fermi level", "reference_counted_from": "the Fermi level"}, "structure": {"cell": {"a": 5.484, "c": 4.351}, "sites": [["Fe", "6h", 0.8494, 0.6988, 0.25], ["Sn", "2c", "1/3", "2/3", 0.25]], "relaxed_in": "r²SCAN", "starting_structure": "a measured one from the Crystallography Open Database"}, "ground_state": {"method": "r²SCAN", "program": "our DFT code", "energy_above_hull_meV_per_atom": 64, "magnetic_order": "ferromagnetic"}, "notes_on_the_results": {"notes": ["The spins were started in the crystal's ferromagnetic order. The reference, LaFePO, is calculated with no moments allowed, so any shift includes what the moments themselves do. The calculated moment on Fe, if it is real, would split the line into a multiplet. That is left out, since the level is averaged over both spins, so a spectrum's tallest peak may lie elsewhere. The hole changes its atom's valence moment from 2.8 to 1.8 μB. A real line then has satellites, and this is the energy of its best screened part."]}, "run_times": {"this_property": ["VASP, r²SCAN ground state with its core levels, 2 runs (8 atoms): 3.2 min (972 k-points, spin-polarised) and 13 min (648 k-points) on 16 vCPUs (AMD EPYC).", "VASP, r²SCAN ΔSCF core-level binding energy from a ground state and a core-hole run, 2 runs: 51 min (64 atoms, 3×3×3 k-mesh) and 57 min (48 atoms, 4×4×4 k-mesh, spin-polarised) on 16 vCPUs (Intel Xeon).", "Together these used 33 vCPU-hours.", "Its runs, timed or not, include those on its reference."]}}